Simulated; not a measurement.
{"fragment": "SiH3SiHSiH3", "formula": "Si3H7", "covered_by": "Si*, 14 in the cell, or 13.4 a nm²", "face": "δ-Ni₂Si(100)", "about": "Part of a network of reactions for the thermal atomic layer deposition of Ni2Si on itself. The slab was cut from the crystal at rev-vdW-DF2's lattice (a = 5.016, b = 3.715, c = 7.040 Å), and is 6.9 Å thick, with its lowest 44% of atoms held and Ni outermost. In rev-vdW-DF2 it had the lowest surface energy, by only 1 to 3%, of 57 endings of 9 low-index faces that aren't polar, each in its smallest cell, at chemical potentials midway between those of the film's equilibria with its two neighbouring solids. In rev-vdW-DF2's tests of this slab with Cl, CO and an adatom, a finer k-mesh than the energies' moved an energy of adsorption by up to 0.007 eV (0.5%), a wider cell (where the site was the same) by 0.009 eV (0.7%), and more held layers by 0.07 eV (5.0%), where the percentages are of those energies' mean size. The film is taken to be this form of the crystal, though it may grow in another, or be amorphous.", "method": "Plane-wave PAW DFT in our DFT code. rev-vdW-DF2 made the structures and vibrations, from starts that learned potentials proposed, and r²SCAN+rVV10, optB88-vdW and RPBE are single points on those structures. optB88-vdW is close kin to rev-vdW-DF2, so their agreement shows little. RPBE has no dispersion, so it binds large fragments too weakly, to the slab and to each other. A star marks what is adsorbed. Energies are electronic, with no zero-point energy unless they say so. PET-MAD ran with D3 dispersion. The slab is Ni48Si24, with its lowest 32 atoms held, in a cell of 1.05 nm² by 27.5 Å, with a dipole correction. Its k-mesh is 2×2 shifted for structures and 3×3 for energies, which are extrapolated from a Gaussian smearing of 0.2 eV. Each energy had a search for lower electronic states. rev-vdW-DF2's also tested for a magnet, and the other methods have spin only where it found one. In a bond or a structure the slab's atoms are marked (s) and the layer's (l), and z is from the slab's highest atom under the layer alone. Atoms count as bonded within 1.22 times the sum of their covalent radii plus 0.1 Å, and hollows of different stacking aren't told apart. Wavenumbers are with the slab held still, so by the reduced mass the stretch of a bond to one of its atoms is too low, by up to about half where that atom is much the lighter. The layer is held still too, so the stretch of a heavy atom's bond to one of its light atoms can be several times too low. The layer serves as the surface. Its atoms stay near their places in the lowest arrangement found in which all touch the slab, and none of the slab's moves by over about 1.8 Å. Each energy is taken against that layer alone. Whatever the equation names is added to the whole layer. Whether such a layer would form, or last at a process's temperature, isn't tested here.", "the_layer_alone_in_rev-vdW-DF2": {"copies_by_their_bonds": {"Si to 2 Ni": 4, "Si to 3 Ni and 2 Si": 4, "Si to 2 Ni and 1 Si": 2, "Si to 3 Ni and 1 Si": 2, "Si to 1 Ni": 2}, "contacts_of_bonding_length_between_copies": {"Si–Si": 18}}, "known_errors": ["Against 9 binding energies of H, O and small molecules on Ru, Rh and Ir, derived from measurements, the mean absolute error was 0.33 eV (29% of the mean size) in rev-vdW-DF2, 0.49 (43%) in r²SCAN+rVV10, 0.33 (29%) in optB88-vdW and 0.29 (25%) in RPBE. In rev-vdW-DF2, all of them were too strong. RPBE's error is mostly that of NH₃ and two alkanes, which it binds too weakly or not at all. In rev-vdW-DF2, 7 differences between them of over 0.2 eV (0.61 on average) were 25% off, and 100% had the right sign. So rev-vdW-DF2 missed our pass mark (0.2 eV and 25%, with differences under 50% off and 85% right in sign). Trends between faces are barely tested. No measured case had a halogen, a precursor or a large ligand, or was on Mo or a compound.", "That check is of clean faces. Among spectators only two values were checked, water's binding among O on Ru and CO's barrier to burning among O on Rh (with 0.44 of a layer, against the measured 0.5), and the mean absolute error was 0.18 eV (20% of the mean size) in rev-vdW-DF2, 0.33 (37%) in r²SCAN+rVV10, 0.18 (21%) in optB88-vdW and 0.27 (30%) in RPBE. These are too few for a pass.", "A lower arrangement may exist. A fragment that is no step's reactant has seldom had such a start.", "Of 161 random states and tops on covered faces, a search twice as long from another seed found one lower by over 0.1 eV for 29 (18%), by 1.12 eV at most, and only a higher one for 25. It found one for 1 of the 2 that had none.", "In 14 random cases with no spin in the narrower cells, VASP's r²SCAN+rVV10 gave the saddles' heights over their two ends within 0.008 eV of this program's on average (1.0% of their mean size), and 0.04 eV at worst."], "search": "The learned potential PET-MAD relaxed 112 starts, and then 64 changes to the lowest. Another learned potential relaxed the lowest again, with more starts. DFT relaxed 4 of the proposed structures.", "reaction": "3 SiH4(g) → SiH3SiHSiH3* + 2.5 H2(g)", "its_energy_eV": {"covered": {"rev-vdW-DF2": -1.21, "r²SCAN+rVV10": -1.41, "optB88-vdW": -1.2, "RPBE": -0.34, "range": "1.07 eV, 103% of their mean size (0.21 eV without RPBE)", "signs": "agree"}, "clean": {"rev-vdW-DF2": -3.85, "r²SCAN+rVV10": -4.4, "optB88-vdW": -3.27, "RPBE": -2.5}}, "rise_from_the_clean_face_eV": {"rev-vdW-DF2": 2.64, "r²SCAN+rVV10": 2.99, "optB88-vdW": 2.07, "RPBE": 2.16, "range": "0.92 eV, 37% of their mean size (0.92 eV without RPBE)", "signs": "agree"}, "in_rev-vdW-DF2": {"bonded": "Si to 1 Si", "bonded_on_the_clean_face": "Si to 3 Ni; H to 1 Ni (×4); Si to 3 Ni and 3 Si; Si to 2 Ni", "bonds_to_the_slab_Å": {"Si5–Si(l)": [2.34]}, "own_bonds_Å": {"Si1–H2": 1.5, "Si1–H3": 1.49, "Si1–H4": 1.49, "Si1–Si5": 2.35, "Si5–H6": 1.5, "Si5–Si7": 2.35, "Si7–H8": 1.5, "Si7–H9": 1.5, "Si7–H10": 1.49}, "bader_charge_e": 0.07, "bader_charges_e": {"Si1": 1.97, "Si5": 0.65, "Si7": 1.95}, "work_function_eV": {"the_layer_alone": 4.92, "with_it": 4.6}, "wavenumbers_cm-1": "36 49 52 81 92 122 133 156 262 377 418 439 486 489 537 626 667 826 852 901 908 908 913 2105 2120 2131 2136 2147 2150 2157", "structure_Å": "Si1 0.00 0.00 4.94; H2 -0.62 -1.13 4.18; H3 0.48 -0.50 6.26; H4 -1.03 1.06 5.17; Si5 1.79 0.87 3.69; H6 2.94 -0.09 3.76; Si7 2.51 3.01 4.33; H8 3.67 3.41 3.48; H9 1.40 3.98 4.10; H10 2.92 3.07 5.77; Si(l) 0.99 1.14 1.51"}, "doubts": ["Some of these results are doubtful; see the notes after them."], "notes_on_the_results": {"doubts": ["SiH3SiHSiH3* moves an atom of the slab or the layer by 0.85 Å, so it doesn't simply lie on the face as that was cut.", "SiH3SiHSiH3* on the clean face is 0.74 eV higher in rev-vdW-DF2 in the lowest pose found with no bond past the usual limit.", "In rev-vdW-DF2 1 of 7 starts of SiH3SiHSiH3* on the clean face didn't stay as they were. The lowest of those became 2 SiH3* + SiH*, 0.01 eV above the given state, which may be short-lived."]}, "run_times": ["a search for a fragment's layers with the learned potential PET-MAD (97 atoms): 3,870 s on 16 vCPUs (AMD EPYC).", "anneals by molecular dynamics, and relaxations with a learned potential, and not DFT (86 atoms): 100 s on one shared H100.", "relaxations with a learned potential, and not DFT, 2 runs (86 to 96 atoms): 1 to 27 s each on one shared H100.", "rev-vdW-DF2 relaxation of a slab in our DFT code, 9 runs (86 to 96 atoms): 56 to 237 s each on 16 vCPUs (AMD EPYC).", "rev-vdW-DF2 single point on a slab in our DFT code, with a search for lower electronic states, 4 runs (86 to 96 atoms): 29 to 531 s each on 16 vCPUs (AMD EPYC, Intel Xeon).", "a search for a fragment's poses with the learned potential PET-MAD (96 atoms): 652 s on 16 vCPUs (AMD EPYC).", "r²SCAN+rVV10 single point on a slab in our DFT code, with a search for lower electronic states, 2 runs (86 to 96 atoms): 153 to 289 s each on 16 vCPUs (AMD EPYC).", "optB88-vdW single point on a slab in our DFT code, with a search for lower electronic states, 2 runs (86 to 96 atoms): 78 to 109 s each on 16 vCPUs (Intel Xeon).", "RPBE single point on a slab in our DFT code, with a search for lower electronic states, 2 runs (86 to 96 atoms): 42 to 68 s each on 16 vCPUs (AMD EPYC, Intel Xeon).", "rev-vdW-DF2 force constants of an adsorbate by finite differences in our DFT code, 2 runs (96 atoms): 475 to 1,396 s each on 16 vCPUs (AMD EPYC, Intel Xeon)."]}